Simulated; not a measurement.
{"material": "amorphous Si₆₇Al₃₃ oxide", "family": "silicate glasses and oxynitrides", "design": {"base": "Si", "second": "Al", "second_percent": 33, "third": null, "third_percent": 0, "fourth": null, "fourth_percent": 0, "nitrogen": 0}, "nominal_atomic_percent": {"Al": 11.64, "O": 64.73, "Si": 23.63}, "method": "The learned potential PET-MAD-S 1.6 cooled 6 melts of about 102 atoms (starting temperature 3900 to 4500 K) at 87 to 98 K/ps, with its pressure corrected to DFT's, to 45% of their starting temperature, and then to 300 K in a few ps. r²SCAN+rVV10 then relaxed each glass's atoms and volume at 0 K. Springs kept the hot anions from pairing. So fast a quench leaves more disorder than a real glass has, and the composition may really crystallise or unmix. VASP then calculated the cells in r²SCAN+rVV10 at one k-point, without spin. A cell counts as relaxed if no force is over 0.15 eV/Å. A learned potential proposes how the ions follow a strain or a field, and directions in which it slides are pinned. That can leave one cell's modulus a fifth too high. The moduli are Voigt's averages, an upper bound. Neighbours are counted within 1.32 times the cation's usual distance to its three nearest anions, and their means are over the cations. The mean bond length averages each kind of bond's median. The formation energy is from the elements' crystals and molecules, whose runs had their own cutoff and k-meshes, with no correction. The electrons' responses are plain r²SCAN's. The spectrum is of independent electrons on a finer mesh, with the empty bands raised by HSE06's shift. Tauc's line is fitted where α is 30,000 to 200,000 per cm, and no gap is given where it ends well below the cells' lowest transitions. The index is at 633 nm, from ε∞ in a finite field, with that spectrum's dispersion.", "check_against_measurements": {"summary": "Against measurements on dense films and bulk glasses of oxides and oxynitrides, this method's mean error, and its root-mean-square error in a change, were: density 1% low and 5% (45 cases); Young's modulus 18% low and 21% (29 cases); index 1% high and 3% (34 cases); dielectric constant κ 3% low and 37% (76 cases); Tauc gap 13% low and 23% (31 cases, and 1 with no value). Over amorphous materials of all sorts, they were 1% high and 2% for 50 bond lengths, and 1% high and 13% for 53 coordination numbers. No formation energy or thermal conductivity was compared.", "properties": {"density": {"bar": "met", "least_change_taken_as_resolved": "12%"}, "Young's modulus": {"bar": "missed, with an error in a change of 21% (23% among films), against a bar of 11% and 64% for predicting no change", "least_change_taken_as_resolved": "26%"}, "refractive index": {"bar": "missed, with an error in a change of 4.1% among films, against a bar of 3.5% and 19% for predicting no change", "least_change_taken_as_resolved": "7%"}, "dielectric constant κ": {"bar": "missed, with an error in a change of 37% (45% among films), against a bar of 15% and 90% for predicting no change", "least_change_taken_as_resolved": "45%"}, "Tauc gap": {"bar": "missed, with an error in a change of 23%, against a bar of 9% and 39% for predicting no change", "least_change_taken_as_resolved": "26%"}, "mean bond length": {"bar": "missed, with an error in a change of 2.7% among films, against a bar of 2% and 22% for predicting no change", "least_change_taken_as_resolved": "4%"}, "mean coordination number": {"bar": "missed, with an error in a change of 13% (15% among films), against a bar of 10% and 69% for predicting no change", "least_change_taken_as_resolved": "17%"}}}, "density_g_per_cm3": {"mean": 2.305, "standard_error": 0.038, "cells": 6}, "youngs_modulus_gpa": {"mean": 81.234, "standard_error": 2.69, "cells": 6}, "refractive_index": {"mean": 1.495, "standard_error": 0.013, "cells": 4}, "static_dielectric_constant": {"mean": 4.535, "standard_error": 0.193, "cells": 4}, "tauc_gap_ev": {"mean": 6.543, "standard_error": 0.11, "cells": 4}, "mean_coordination": {"mean": 4.042, "standard_error": 0.016, "cells": 6}, "mean_bond_length_angstrom": {"mean": 1.667, "standard_error": 0.003, "cells": 6}, "formation_energy_ev_per_atom": {"mean": -2.998, "standard_error": 0.01, "cells": 6}, "reuss_lower_bound_on_youngs_modulus_gpa": 74.584, "neighbours": {"Al": {"O": {"number": 4.125, "median_distance_angstrom": 1.761}}, "O": {"Al": {"number": 0.75, "median_distance_angstrom": 1.761}, "Si": {"number": 1.455, "median_distance_angstrom": 1.618}}, "Si": {"O": {"number": 4.0, "median_distance_angstrom": 1.618}}}, "spectrum": {"note": "Near and below the gap it includes the defect states that so fast a quench leaves.", "photon_energy_ev": [5.5, 6.0, 6.5, 7.0, 7.5, 8.0, 8.5, 9.0, 9.5], "epsilon_2": [0.0, 0.007, 0.022, 0.061, 0.121, 0.236, 0.382, 0.555, 0.742]}, "notes_on_the_results": {"remarks": ["HSE06's highest filled and lowest empty levels at Γ, which may be a defect's, lie 5.75, 5.96, 5.64, 5.83 eV apart in the cells. It puts the six levels on each side of the gap 1.13 eV further apart, on average, than r²SCAN does.", "Tauc's line is fitted to the cells' mean r²SCAN spectrum of independent electrons, raised by that much, where α is 30,000 to 200,000 cm⁻¹. α first reaches 10,000 cm⁻¹ at 6.90 eV and 100,000 cm⁻¹ at 8.60 eV.", "The cells' own indices are 1.529, 1.505, 1.474, 1.473, and those cells' mean density is 2.323 g/cm³."]}, "run_times": ["melt and quench on the learned potential PET-MAD-S 1.6 (with VASP's single points, to correct its pressure), 5 runs (102 atoms): 2,657 to 6,260 s each on 4 vCPUs (AMD EPYC, Intel Xeon).", "r²SCAN+rVV10 relaxation in VASP, 6 runs (102 atoms): 228 to 1,161 s each on 16 vCPUs (AMD EPYC, Intel Xeon).", "r²SCAN response to a field in VASP, 4 runs (102 atoms): 692 to 1,538 s each on 16 vCPUs (AMD EPYC, Intel Xeon).", "r²SCAN+rVV10 force constants in VASP, 4 runs (102 atoms): 444 to 593 s each on 16 vCPUs (AMD EPYC, Intel Xeon).", "r²SCAN+rVV10 elastic constants in VASP, 6 runs (102 atoms): 639 to 1,081 s each on 16 vCPUs (AMD EPYC, Intel Xeon).", "HSE06 levels in VASP, 4 runs (102 atoms): 137 to 164 s each on 16 vCPUs (AMD EPYC).", "r²SCAN optical spectrum in VASP, 4 runs (102 atoms): 389 to 730 s each on 16 vCPUs (AMD EPYC).", "r²SCAN response to a field in VASP (again, by damped steps, as the Born charges had missed their sum rule), 2 runs (102 atoms): 1,189 to 1,974 s each on 16 vCPUs (AMD EPYC, Intel Xeon).", "melt and quench on the learned potential PET-MAD-S 1.6 (102 atoms): 4,333 s on 4 vCPUs (AMD EPYC)."]}